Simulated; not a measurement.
{"formula": "Sb2TeSe2", "space_group": "R3m", "property": "point defect", "of": {"defect": "Se on Te's site"}, "method": {"name": "r²SCAN+rVV10 supercell at one k-point, searched from several starting structures in PBEsol, corrected for its size, and set against HSE06's band edges", "program": "VASP 6.6.1, with our DFT code for the band edges and the permittivity, and pydefect 0.10.1 for the correction", "known_error": "This sort of defect wasn't checked systematically, but donors' levels deeper than 0.1 eV were 0.4 eV from measured ones on average, and anion vacancies' 0.6 eV; formation energies were 0.5 eV off for Schottky and Frenkel pairs, nearly all in halides, and a like calculation of neutral oxygen vacancies was 0.8 eV off."}, "notes": ["Charges from +2 to −2 were calculated, in a supercell of 50 atoms whose images lie 10.9 Å apart. There, at one mean-value k-point, away from Γ, VASP relaxed 13 defect structures with PBEsol, and then, with r²SCAN+rVV10, the best at each charge that the defect held. A relaxation stops, often at its first step in the second functional, once it is predicted to gain under 4 meV more in the first or 8 meV in the second, and that gain is counted. One that runs out of steps may have up to 50 meV left. The size correction (after Kumagai and Oba) uses a static permittivity of 21 to 189 by axis.", "An electron that might trap itself beside it wasn't sought. Only the nearest neighbours are listed, so longer bonds may be left out.", "The remaining notes are on the crystal's structure and ground state.", "The ground state's two gaps alone don't show whether spin–orbit coupling has inverted the bands.", "Without spin–orbit coupling, a narrow gap in r²SCAN+rVV10 of a compound of Sb, Te, Hg or Tl can be too wide as well as too narrow.", "With spin–orbit coupling a gap in r²SCAN+rVV10 is usually too narrow, unless the bands are inverted, so it needn't be nearer the real one than the gap without."], "caution": "The crystal's structure or ground state is in some doubt; see the notes after the results.", "structure": {"cell": {"a": 4.116, "c": 29.679}, "sites": [["Sb", "3a", 0, 0, 0], ["Sb", "3a", 0, 0, 0.2097], ["Te", "3a", 0, 0, 0.3928], ["Se", "3a", 0, 0, 0.6041], ["Se", "3a", 0, 0, 0.8258]], "relaxed_in": "r²SCAN+rVV10", "starting_structure": "a calculated one from the Materials Project"}, "values": {"host_band_gap_eV": 0.64, "stable_charges": [0], "transition_levels": [], "formation_energy_with_fermi_level_at_valence_band_top_eV": {"0": 0.1}, "formation_energy_with_fermi_level_in_mid_gap_eV": 0.1, "growth_for_these_energies": {"favours_the_defect": "most", "chemical_potentials_from_elements_at_0_K_eV": {"Se": -0.24, "Te": 0.0}, "in_equilibrium_with": ["the phases into which the crystal would decompose, in its place", "solid Sb₂Se₃ from the Materials Project"]}}, "ground_state": {"method": "r²SCAN+rVV10", "program": "our DFT code", "energy_above_hull_meV_per_atom": 9, "magnetic_order": "none"}, "notes_on_the_results": {"notes": ["Aligned by the mean electrostatic potential, HSE06's valence-band top lies 0.07 eV below r²SCAN+rVV10's, and its conduction-band bottom 0.03 eV above r²SCAN+rVV10's, whose gap is 0.54 eV with the supercell's settings. These values leave out spin–orbit coupling, which narrows the ground state's gap by 0.33 eV. Unless it is said below, a deep level stays put while those edges move, so its depth changes by that edge's shift.", "The defect is neutral at every Fermi level, with no level in the gap.", "At a charge of 0, it has 3 Sb at 2.78 Å, where Te had 3 Sb at 2.96 Å, and lies 0.3 Å off the site.", "These energies put the crystal 9 meV per atom above its competing phases of other formulas, which is within the functional's error, so it is taken as level with them, which narrows the chemical potentials' range or fixes them.", "The remaining notes are on the crystal's structure and ground state.", "Learned potentials relaxed some other structures of this formula and put them higher, and DFT didn't calculate them, so one may still be lower."]}, "run_times": {"this_property": ["Our DFT code, r²SCAN single point, 2 runs (5 atoms): 7 s (100 k-points) and 10 s (338 k-points) on 4 vCPUs (AMD EPYC).", "Our DFT code, r²SCAN single point with band energies, 4 runs (5 atoms): from 7 s (144 k-points, bands at 4 k-points) to 17 s (200 k-points, bands at 104 k-points) on 4 vCPUs (AMD EPYC), summing to 45 s.", "Our DFT code, HSE06 single point with band energies (5 atoms, 121 k-points, bands at 8 k-points): 1.9 min on 16 vCPUs (AMD EPYC).", "Our DFT code, r²SCAN DFPT Γ-point phonons, permittivity and Born charges with their ground state (5 atoms, 338 k-points, 3,267-point k-mesh for the density and further k-points of its own for the field's response): 74 s on 16 vCPUs (AMD EPYC).", "pydefect, finite-size charge corrections, 12 runs: 2 to 5 s each on 4 vCPUs, summing to 35 s.", "Its runs, timed or not, include those on the perfect crystal, and any on an element, but not those behind its hull of competing phases."]}}